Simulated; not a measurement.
{"step": "SiF2* → SiF* + F*", "face": "tetragonal MoSi₂(110)", "about": "Part of a network of reactions for the thermal atomic layer deposition of MoSi2 on itself. The slab was cut from the crystal at rev-vdW-DF2's lattice (a = 3.215, c = 7.867 Å), and is 6.8 Å thick, with its lowest 50% of atoms held and Mo and Si outermost. In rev-vdW-DF2 its surface energy is 8% above that of the lowest face that was tried, (112), at chemical potentials midway between those of the film's equilibria with its two neighbouring solids. In rev-vdW-DF2's tests of this slab with Cl, CO and an adatom, a finer k-mesh than the energies' moved an energy of adsorption by up to 0.005 eV (0.2%), a wider cell (where the site was the same) by 0.007 eV (0.3%), and more held layers by 0.04 eV (2.1%), where the percentages are of those energies' mean size. The film is taken to be this form of the crystal, though it may grow in another, or be amorphous.", "method": "Plane-wave PAW DFT in our DFT code. rev-vdW-DF2 made the structures and vibrations, from starts that learned potentials proposed, and r²SCAN+rVV10, optB88-vdW and RPBE are single points on those structures. optB88-vdW is close kin to rev-vdW-DF2, so their agreement shows little, and RPBE has no dispersion, so it binds large fragments too weakly. A star marks what is adsorbed. Each fragment is alone in its cell on a clean face, where a film that grows is crowded and rough. Energies are electronic, with no zero-point energy unless they say so. The slab is Mo28Si56, with its lowest 42 atoms held, in a cell of 1.25 nm² by 22.5 Å, with a dipole correction. Its k-mesh is 2×2 shifted for structures and 3×3 for energies, which are extrapolated from a Gaussian smearing of 0.2 eV. Each energy had a search for lower electronic states. rev-vdW-DF2's also tested for a magnet, and the other methods have spin only where it found one. Wavenumbers are with the slab held still, so by the reduced mass the stretch of a bond to one of its atoms is too low, by up to about half where that atom is much the lighter. Reactants and products are each at their lowest found, and apart, from runs that aren't among those timed here. Free molecules and solids were relaxed in rev-vdW-DF2 too, in cells and meshes of their own, and each method has one cutoff for them and the slab. Atoms count as bonded within 1.22 times the sum of their covalent radii plus 0.1 Å, and hollows of different stacking aren't told apart.", "search": "The learned potential PET-MAD began 18 scans and 40 guesses with the bonds half made, and refined the lowest, which it also tried at 24 other places. Another learned potential climbed from 32 copies of the lowest tops. DFT tried 4 of the lowest paths, and a lower one may exist. Moves between sites and conformers are taken to be faster than the step. One calculator jumped between all these structures, which is the likely cause of any warning on its trajectory's energy.", "known_errors": ["Against 15 barriers of small molecules on Ru, Rh, Ir and NiAl, derived from measurements (three are those of functionals that match molecular beams, one of them RPBE), the mean absolute error was 0.41 eV (46% of the mean size) in rev-vdW-DF2, 0.50 (55%) in r²SCAN+rVV10, 0.35 (39%) in optB88-vdW and 0.16 (18%) in RPBE. On average rev-vdW-DF2 put the 7 from the gas 0.56 eV (77%) too low, the 5 splittings on the surface 0.29 eV (31%) too low and the 3 recombinations 0.28 eV (22%) too high. In rev-vdW-DF2, 29 differences between them of over 0.2 eV (0.87 on average) were 58% off, and 86% had the right sign. So rev-vdW-DF2 missed our pass mark (0.2 eV and 25%, with differences under 50% off and 85% right in sign). RPBE met it. Trends between faces are barely tested. No measured case had a halogen, a precursor or a large ligand, or was on Mo or a silicide.", "A random 162 steps were searched again on PET-MAD alone, about three times as hard and from another seed. In rev-vdW-DF2 its top was over 0.1 eV lower (about 14% of a typical barrier) in 24, and that much higher in 11. Only 10 of the lower ones were converged saddles that lead to the products, and those were at most 0.5 eV lower.", "As a test of the program alone, VASP made r²SCAN+rVV10 single points on the same structures for 1099 steps of smaller fragments without spin. Its barriers differed from our DFT code's by a mean 0.004 eV (0.6% of their mean size), and by at most 0.03."], "outcome": "The top is a saddle that was converged on DFT's forces, with a negative curvature along its mode. DFT relaxations from its two sides gave the structures before and after it. Those could stop at 0.05 eV/Å, so either may be a shelf and no true minimum.", "top_above_the_reactants_eV": {"rev-vdW-DF2": 0.9, "r²SCAN+rVV10": 0.86, "optB88-vdW": 0.91, "RPBE": 1.0, "range": "0.14 eV, 15% of their mean size (0.05 eV without RPBE)"}, "top_above_the_free_molecule_eV": {"rev-vdW-DF2": -1.22, "r²SCAN+rVV10": -1.57, "optB88-vdW": -1.17, "RPBE": -0.68, "range": "0.89 eV, 77% of their mean size (0.40 eV without RPBE)", "signs": "agree"}, "reaction_energy_eV": {"rev-vdW-DF2": 0.43, "r²SCAN+rVV10": 0.4, "optB88-vdW": 0.44, "RPBE": 0.47, "range": "0.07 eV, 16% of their mean size (0.04 eV without RPBE)", "signs": "agree"}, "rates": {"about": "By transition-state theory, at kT/h over the highest in free energy of the top and the two sides, with no tunnelling, diffusion or count of equivalent paths. Where two fragments meet, a constant is per site, and is to be multiplied by both coverages. The adsorbate's atoms vibrate harmonically on a rigid slab, with imaginary modes and those under 50 cm⁻¹ raised to that, which understates the entropy of what is loosely bound.", "°C": [200, 300, 400], "forward": {"rev-vdW-DF2_zero_point_change_to_the_top_eV": -0.02, "rev-vdW-DF2_prefactor_over_the_top_at_300_°C_per_s": "9.5e+11", "log10_rate_constant_per_s": {"rev-vdW-DF2": [2.6, 4.3, 5.5], "r²SCAN+rVV10": [3.0, 4.6, 5.7], "optB88-vdW": [2.5, 4.2, 5.4], "RPBE": [1.6, 3.4, 4.7], "range": [1.4, 1.2, 1.0], "range_without_RPBE": [0.5, 0.4, 0.3]}}, "backward": {"rev-vdW-DF2_zero_point_change_to_the_top_eV": -0.01, "rev-vdW-DF2_prefactor_over_the_top_at_300_°C_per_s": "2.2e+12", "log10_rate_constant_per_s": {"rev-vdW-DF2": [7.4, 8.3, 8.9], "r²SCAN+rVV10": [7.4, 8.3, 8.9], "optB88-vdW": [7.4, 8.2, 8.9], "RPBE": [6.8, 7.8, 8.5], "range": [0.6, 0.5, 0.4], "range_without_RPBE": [0.0, 0.1, 0.0]}}, "from_the_gas": {"about": "Of an ideal gas that is trapped at every collision, and then either leaves or takes this step, on 15 sites a nm².", "collisions_per_site_and_s_at_10_Pa": [9900.0, 9000.0, 8300.0], "log10_chance_per_collision": {"rev-vdW-DF2": [0.0, 0.0, 0.0], "r²SCAN+rVV10": [0.0, 0.0, 0.0], "optB88-vdW": [0.0, 0.0, 0.0], "RPBE": [0.0, 0.0, -0.1], "range": [0.0, 0.0, 0.1], "range_without_RPBE": [0.0, 0.0, 0.0]}}}, "in_rev-vdW-DF2": {"apart": {"SiF2*": "Si to 1 Mo", "F*": "F to 1 Mo", "SiF*": "Si to 2 Mo and 2 Si"}, "along_the_path": {"before": {"eV_against_the_top_on_the_structures_mesh": -0.57, "parting_Si2–F3_Å": 1.68, "bonded": "Si to 2 Mo and 2 Si; F to 1 Mo"}, "top": {"eV_against_the_top_on_the_structures_mesh": 0.0, "parting_Si2–F3_Å": 2.37, "bonded": "Si to 2 Mo and 2 Si; F to 1 Mo"}, "after": {"eV_against_the_top_on_the_structures_mesh": -0.17, "parting_Si2–F3_Å": 3.15, "bonded": "Si to 1 Mo and 2 Si; F to 1 Mo"}}, "at_the_top": {"bonds_to_the_slab_Å": {"Si2–Si(s)": [2.25, 2.25], "Si2–Mo(s)": [2.81, 2.91], "F3–Mo(s)": [2.05]}, "own_bonds_Å": {"F1–Si2": 1.6}, "bader_charge_e": -0.82, "bader_charges_e": {"F1": -0.85, "Si2": 0.73, "F3": -0.71}, "work_function_eV": {"clean": 4.45, "with_it": 5.02}, "d_band_centre_of_the_bonded_atoms_when_clean_eV": -0.11, "largest_move_of_a_slab_atom_Å": 0.23, "wavenumbers_cm-1": "199i 85 97 107 188 275 345 432 876", "structure_Å": "F1 0.00 0.00 3.29; Si2 0.02 0.05 1.69; F3 0.48 2.35 2.09; Si(s) 1.50 -0.15 0.01; Si(s) -1.43 0.42 0.00; Mo(s) 0.47 2.41 0.04; Mo(s) -0.40 -2.12 -0.05"}}, "notes": ["No barrier was sought between the gas and its adsorbed state."], "run_times": ["a search for a fragment's poses with the learned potential PET-MAD (87 atoms): 752 s on 16 vCPUs (Intel Xeon).", "a search for a step's saddles with the learned potential PET-MAD (87 atoms): 529 s on 16 vCPUs (AMD EPYC).", "rev-vdW-DF2 search for a saddle and its ends in our DFT code, with the learned potential PET-MAD choosing the steps, 2 runs (87 atoms): 416 to 722 s each on 16 vCPUs (AMD EPYC, Intel Xeon).", "rev-vdW-DF2 relaxation of a slab in our DFT code (84 atoms): 23 s on 16 vCPUs (AMD EPYC).", "rev-vdW-DF2 single point on a slab in our DFT code, with a search for lower electronic states, 3 runs (84 to 87 atoms): 35 to 426 s each on 16 vCPUs (AMD EPYC, Intel Xeon).", "r²SCAN+rVV10 single point on a slab in our DFT code, with a search for lower electronic states, 2 runs (84 to 87 atoms): 93 to 251 s each on 16 vCPUs (AMD EPYC, Intel Xeon).", "optB88-vdW single point on a slab in our DFT code, with a search for lower electronic states, 2 runs (84 to 87 atoms): 54 to 63 s each on 16 vCPUs (AMD EPYC, Intel Xeon).", "RPBE single point on a slab in our DFT code, with a search for lower electronic states, 2 runs (84 to 87 atoms): 42 to 101 s each on 16 vCPUs (Intel Xeon).", "searches for saddles and their ends with a learned potential, and not DFT (87 atoms): 17 s on one shared H100.", "rev-vdW-DF2 force constants of an adsorbate by finite differences in our DFT code (87 atoms): 193 s on 16 vCPUs (AMD EPYC)."]}